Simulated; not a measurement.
{"formula": "Sr4Cu", "space_group": "Pm-3m", "property": "plasma frequency and Fermi velocity", "method": {"name": "r²SCAN", "program": "The DFT code and BoltzTraP2 26.3.1", "known_error": "In our tests on 28 metals, its plasma frequencies missed the measured ones by 13% in the median and were mostly too high, most of all in the magnets Fe and FeSn, at 1.7 and 2.6 times the measured."}, "notes": ["BoltzTraP2 interpolated the bands from 110 irreducible k-points. The sums over the Fermi surface are at 300 K, without spin–orbit coupling. The plasma frequency is Drude's, unscreened. All electrons are taken to have one mean free path λ, which isn't calculated. Correlations that make electrons heavier are left out.", "These are the figures of the magnetic order that is given, and can change much with that order."], "caution": "The crystal's structure or ground state is in some doubt; see the notes after the results.", "structure": {"cell": {"a": 6.17}, "sites": [["Sr", "1a", 0, 0, 0], ["Sr", "3c", 0, 0.5, 0.5], ["Cu", "1b", 0.5, 0.5, 0.5]], "relaxed_in": "r²SCAN", "starting_structure": "a calculated one from the Alexandria database"}, "values": {"plasma_frequency_eV": 3.12, "rms_fermi_velocity_1e5_m_per_s": 4.71, "resistivity_times_mean_free_path_1e-16_ohm_m2": 25.4, "spin_polarisation_of_current_percent": 9}, "ground_state": {"method": "r²SCAN", "program": "dft", "energy_above_hull_meV_per_atom": 47, "magnetic_order": "ferromagnetic"}, "notes_on_the_results": {"notes": ["The mean plasma frequency is 2.30 eV for the majority spin and 2.10 eV for the minority spin, which add in squares. In these sums the two spins have 0.32 and 0.47 states per eV and atom, with root-mean-square velocities of 5.43 and 4.13 × 10⁵ m/s. With one relaxation time, the current's spin polarisation is 9%, in favour of the majority spin.", "The remaining notes are on the crystal's structure and ground state.", "DFT often gives a metal weak moments that the real one lacks, so this one's may not be real."]}, "run_times": {"this_property": ["r²SCAN single point with band energies, 2 runs (5 atoms, 500 k-points, spin-polarised): 28 s (bands at 28 k-points) and 34 s (bands at 44 k-points) on 4 vCPUs (AMD EPYC).", "r²SCAN single point with band energies, 3 runs (5 atoms, 500 k-points, spin-polarised): from 14 s (bands at 110 k-points) to 21 s (bands at 320 k-points) on 16 vCPUs (AMD EPYC), summing to 54 s.", "BoltzTraP2, band interpolation and Boltzmann transport, 3 runs (5 atoms, 11 bands): from 5 s (28 irreducible k-points) to 5 s (110 irreducible k-points) on 4 vCPUs (AMD EPYC), summing to 15 s.", "Together these used 20 vCPU-minutes."]}}